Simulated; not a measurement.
{"material": "amorphous Zn₅₃Sn₃₈Ga₉ oxide", "family": "amorphous oxide semiconductors", "design": {"base": "Zn", "second": "Sn", "second_percent": 38, "third": "Ga", "third_percent": 9, "fourth": null, "fourth_percent": 0}, "nominal_atomic_percent": {"Ga": 3.71, "O": 58.76, "Sn": 15.67, "Zn": 21.86}, "method": "One cell of this glass, which learned potentials quenched from the melt and DFT then relaxed. One cell's values scatter about the glass's. Springs kept the hot anions from pairing. So fast a quench leaves more disorder than a real glass has, and the composition may really crystallise or unmix. VASP then calculated the cells in r²SCAN+rVV10 at one k-point, without spin. A cell counts as relaxed if no force is over 0.15 eV/Å. A learned potential proposes how the ions follow a strain or a field, and directions in which it slides are pinned. That can leave one cell's modulus a fifth too high. The moduli are Voigt's averages, an upper bound. Neighbours are counted within 1.32 times the cation's usual distance to its three nearest anions, and their means are over the cations. The mean bond length averages each kind of bond's median. The formation energy is from the elements' crystals and molecules, whose runs had their own cutoff and k-meshes, with no correction. The electrons' responses are plain r²SCAN's. ε∞ is from our DFT code, by perturbation theory on a 3×3×3 mesh, with the cells as VASP had relaxed them. The ions' part of κ is VASP's, with Born charges from a finite field at one k-point. The spectrum is VASP's, of independent electrons on a 3×3×3 mesh, with the empty bands raised by HSE06's shift. Tauc's line is fitted where α is 30,000 to 200,000 per cm, and no gap is given where it ends well below the cells' lowest transitions. The index is at 633 nm, from our DFT code's ε∞, with that spectrum's dispersion.", "check_against_measurements": {"summary": "Against measurements on dense films and bulk glasses of oxides and oxynitrides, this method's mean error, and its root-mean-square error in a change, were: density 1% low and 5% (45 cases); Young's modulus 18% low and 21% (29 cases); index 1% high and 3% (34 cases); dielectric constant κ 3% low and 37% (76 cases); Tauc gap 13% low and 23% (31 cases, and 1 with no value). Over amorphous materials of all sorts, they were 1% high and 2% for 50 bond lengths, and 1% high and 13% for 53 coordination numbers. No formation energy or thermal conductivity was compared. Those cases had ε∞ from VASP's finite field at one k-point, so the index and κ with our DFT code's ε∞ haven't been compared with measurements.", "properties": {"density": {"bar": "met", "least_change_taken_as_resolved": "12%"}, "Young's modulus": {"bar": "missed, with an error in a change of 21% (23% among films), against a bar of 11% and 64% for predicting no change", "least_change_taken_as_resolved": "26%"}, "refractive index": {"bar": "missed, with an error in a change of 4.1% among films, against a bar of 3.5% and 19% for predicting no change", "least_change_taken_as_resolved": "7%"}, "dielectric constant κ": {"bar": "missed, with an error in a change of 37% (45% among films), against a bar of 15% and 90% for predicting no change", "least_change_taken_as_resolved": "57%"}, "mean bond length": {"bar": "missed, with an error in a change of 2.7% among films, against a bar of 2% and 22% for predicting no change", "least_change_taken_as_resolved": "4%"}, "mean coordination number": {"bar": "missed, with an error in a change of 13% (15% among films), against a bar of 10% and 69% for predicting no change", "least_change_taken_as_resolved": "17%"}}}, "atoms_in_the_cell": {"Ga": 4, "O": 60, "Sn": 16, "Zn": 22}, "density_g_per_cm3": 6.048, "youngs_modulus_gpa": 116.805, "mean_coordination": 4.976, "mean_bond_length_angstrom": 2.013, "formation_energy_ev_per_atom": -1.703, "static_dielectric_constant": 13.862, "refractive_index": 2.094, "bulk_modulus_gpa": 106.462, "shear_modulus_gpa": 44.34, "electronic_dielectric_constant": 4.167, "hse06_gap_between_levels_at_gamma_ev": 2.379, "failures": [], "structure_from_the_learned_potential": {"cubic_cell_side_angstrom": 10.829, "positions_angstrom": {"Ga": [[9.42, 1.91, 2.883], [4.032, 1.347, 6.749], [2.627, 9.962, 2.875], [2.494, 0.237, 10.683]], "O": [[4.349, 9.275, 2.952], [9.622, 1.083, 9.444], [1.725, 8.642, 6.851], [3.925, 3.529, 1.032], [4.613, 0.277, 8.168], [3.054, 1.026, 2.544], [4.799, 8.04, 5.373], [4.325, 0.435, 0.148], [9.705, 4.058, 5.078], [7.736, 10.295, 1.502], [1.117, 7.505, 9.396], [7.956, 3.014, 2.987], [1.88, 8.42, 3.734], [5.805, 8.118, 0.357], [9.972, 9.064, 2.257], [6.254, 5.115, 10.554], [7.073, 3.572, 5.444], [10.619, 3.133, 8.37], [6.374, 2.07, 0.535], [7.151, 7.767, 8.01], [1.885, 10.334, 9.054], [1.801, 9.844, 1.114], [3.364, 10.653, 5.743], [8.549, 6.656, 10.649], [2.21, 4.928, 2.944], [8.595, 0.738, 4.067], [2.337, 2.088, 7.455], [0.657, 4.564, 0.125], [7.026, 5.391, 2.438], [1.452, 1.733, 10.39], [0.852, 5.116, 7.229], [8.228, 4.613, 8.003], [5.695, 5.461, 7.943], [4.29, 8.103, 8.468], [5.905, 0.399, 3.15], [9.784, 5.597, 2.903], [0.215, 2.794, 2.826], [0.089, 10.746, 7.154], [5.168, 2.939, 3.333], [2.94, 4.908, 8.764], [0.609, 6.937, 1.502], [5.72, 0.911, 5.732], [1.777, 3.32, 5.092], [3.211, 5.933, 6.078], [7.198, 2.135, 8.291], [4.883, 2.955, 8.989], [10.054, 9.294, 10.064], [4.489, 6.354, 3.128], [0.663, 6.337, 4.768], [9.532, 8.484, 4.671], [7.17, 9.42, 5.234], [6.982, 10.411, 9.686], [7.044, 8.191, 2.836], [9.892, 1.036, 1.294], [3.487, 6.173, 0.17], [9.886, 7.708, 7.335], [1.1, 0.083, 3.86], [8.998, 3.654, 0.252], [4.464, 3.177, 6.385], [7.493, 6.385, 5.258]], "Sn": [[0.257, 9.014, 8.299], [8.148, 4.86, 4.034], [4.744, 1.752, 1.741], [7.395, 6.055, 9.112], [6.266, 3.628, 7.327], [5.793, 1.217, 9.529], [2.652, 4.078, 6.797], [0.029, 7.566, 3.332], [8.261, 7.992, 6.248], [4.373, 4.465, 10.157], [5.149, 9.971, 4.812], [8.757, 10.678, 10.691], [6.682, 1.935, 4.294], [0.697, 1.343, 8.496], [0.542, 4.488, 3.962], [8.33, 9.637, 3.416]], "Zn": [[2.936, 7.029, 9.303], [9.822, 5.459, 0.781], [4.749, 6.877, 6.96], [6.039, 7.071, 4.072], [0.035, 2.727, 0.539], [0.547, 8.338, 0.284], [8.793, 2.882, 9.27], [1.893, 1.891, 3.817], [5.898, 9.628, 1.643], [0.89, 4.761, 9.129], [5.937, 8.801, 9.309], [3.305, 9.632, 7.743], [1.931, 5.521, 1.177], [1.292, 10.127, 5.606], [4.104, 4.466, 2.922], [7.334, 7.007, 1.288], [4.567, 7.161, 1.425], [3.107, 7.023, 4.375], [1.261, 6.837, 6.526], [0.254, 10.637, 2.113], [7.239, 3.832, 1.088], [9.897, 4.266, 6.949]]}}, "structure_relaxed_by_dft": {"cubic_cell_side_angstrom": 10.791, "positions_angstrom": {"Ga": [[9.392, 1.902, 2.863], [4.015, 1.341, 6.719], [2.614, 9.919, 2.863], [2.495, 0.212, 10.636]], "O": [[4.334, 9.211, 2.897], [9.575, 1.064, 9.376], [1.71, 8.614, 6.813], [3.92, 3.524, 1.04], [4.592, 0.268, 8.144], [3.049, 1.015, 2.54], [4.783, 8.02, 5.353], [4.332, 0.408, 0.159], [9.667, 4.009, 5.052], [7.703, 10.297, 1.504], [1.091, 7.443, 9.342], [7.924, 3.002, 2.973], [1.861, 8.399, 3.747], [5.793, 8.087, 0.339], [9.922, 9.017, 2.232], [6.25, 5.108, 10.519], [7.048, 3.565, 5.428], [10.586, 3.126, 8.355], [6.359, 2.067, 0.537], [7.129, 7.759, 7.98], [1.872, 10.284, 9.01], [1.802, 9.779, 1.099], [3.343, 10.622, 5.687], [8.544, 6.641, 10.612], [2.215, 4.906, 2.962], [8.567, 0.741, 4.066], [2.327, 2.074, 7.434], [0.676, 4.556, 0.135], [6.972, 5.373, 2.452], [1.463, 1.72, 10.354], [0.842, 5.092, 7.199], [8.209, 4.604, 7.98], [5.677, 5.455, 7.927], [4.264, 8.075, 8.431], [5.874, 0.392, 3.14], [9.732, 5.584, 2.897], [0.227, 2.794, 2.791], [0.069, 10.71, 7.112], [5.149, 2.913, 3.348], [2.932, 4.897, 8.739], [0.629, 6.901, 1.518], [5.713, 0.9, 5.726], [1.753, 3.292, 5.091], [3.203, 5.902, 6.052], [7.175, 2.127, 8.258], [4.86, 2.948, 8.969], [10.017, 9.253, 10.026], [4.461, 6.335, 3.125], [0.643, 6.311, 4.764], [9.509, 8.471, 4.665], [7.144, 9.4, 5.212], [6.957, 10.377, 9.652], [7.028, 8.157, 2.822], [9.859, 1.038, 1.268], [3.488, 6.179, 0.176], [9.842, 7.663, 7.315], [1.064, 0.091, 3.825], [8.974, 3.642, 0.267], [4.453, 3.175, 6.361], [7.477, 6.36, 5.255]], "Sn": [[0.249, 8.98, 8.263], [8.114, 4.84, 4.027], [4.732, 1.747, 1.741], [7.384, 6.054, 9.08], [6.25, 3.628, 7.305], [5.774, 1.216, 9.497], [2.641, 4.06, 6.783], [0.023, 7.541, 3.328], [8.228, 7.979, 6.223], [4.37, 4.471, 10.13], [5.128, 9.934, 4.779], [8.726, 10.64, 10.649], [6.677, 1.917, 4.29], [0.687, 1.332, 8.465], [0.54, 4.471, 3.955], [8.298, 9.61, 3.396]], "Zn": [[2.918, 6.992, 9.259], [9.804, 5.444, 0.791], [4.732, 6.852, 6.928], [6.018, 7.028, 4.049], [0.076, 2.729, 0.565], [0.531, 8.274, 0.274], [8.763, 2.882, 9.253], [1.883, 1.883, 3.804], [5.876, 9.615, 1.592], [0.878, 4.771, 9.101], [5.897, 8.784, 9.262], [3.287, 9.591, 7.682], [1.961, 5.496, 1.188], [1.246, 10.085, 5.561], [4.114, 4.453, 2.929], [7.303, 6.974, 1.277], [4.517, 7.209, 1.449], [3.088, 6.996, 4.369], [1.245, 6.812, 6.515], [0.25, 10.585, 2.07], [7.215, 3.826, 1.091], [9.862, 4.222, 6.916]]}}, "run_times": ["melt and quench on the learned potential PET-MAD-S 1.6, 2 runs (102 atoms): 6,760 to 7,100 s each on 4 vCPUs (Intel Xeon).", "r²SCAN response to a field in our DFT code, 4 runs (99 to 102 atoms): 28 to 34 s each on one H100."]}